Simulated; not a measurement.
{"material": "amorphous SiO₂/largely crystalline HfO₂ with an oxide layer of 75% Ga and 25% La", "family": "dipole layers between amorphous silica and largely crystalline hafnia", "design": {"dopant": "Ga", "codopant": "La", "share": 25}, "added_cations_1e14_per_cm2": {"Ga": 5.44, "La": 1.81}, "method": "Learned potentials made this structure. NEP89 quenched the two films, and PET-MAD relaxed them, and then, with every mass set to 25 u, melted the middle of the stack at 5000 K, held it at 3200 K for 4.5 ps, cooled it to 1400 K in 9 ps and then to 100 K, and relaxed it. r²SCAN at 500 eV (PAW, Γ point, dipole correction) then relaxed it for up to 12 steps, towards 0.12 eV/Å. Atoms tagged 0 stayed where the potentials put them, and those tagged 2 moved as one body. The undoped stacks' and crystalline oxides' values were calculated beforehand in the DFT code, with the same PAW files. A threshold shift is the vacuum step of a blank, which is the same stack with a layer of HfO₂, less this stack's.", "check_against_measurements": "This method missed its check: for six elements, differences between mean shifts were 0.32 V off, where 0.25 was allowed and predicting no change gives 0.44. That supports a large change's direction, and not its size. The other quantities are unchecked. No measured shift was compared for Ga.", "limits": "There is no silicon channel, gate metal or fixed charge, and the layer was put at the interface by hand. The potentials have no explicit long-range electrostatics. PET-MAD's energies favour large dipoles more than r²SCAN's do, so it probably exaggerates differences between layers. The slab's free faces can set its gap. The melt's height is fixed by an assumed volume for each oxide, which the added thickness mostly repeats.", "note": "This is one small glass. Its step scatters from glass to glass by 0.6 to 1.2 V, depending on the layer, so only the mean of many is a prediction. A state's shares are as the DFT code divides it among the atoms, and another division would give other shares.", "zero_of_the_shifts": "The blank only adds HfO₂ to HfO₂, which should shift nothing, yet its vacuum step lies 0.26 ± 0.05 V from that of the stack with no layer, for an unknown cause. So the zero of these shifts is unsure by about that much, and those from the blank were mostly more negative than the measured ones. This layer's mean shift is negative from the blank and positive from the stack with no layer, so the calculation doesn't show which way it moves a threshold.", "threshold_shift_of_all_cells_V": {"mean": -0.151, "standard_error": 0.07, "cells": 128, "mean_from_the_stack_with_no_layer": 0.114}, "r2SCAN": {"vacuum_step_hafnia_less_silica_eV": -0.875, "slab_gap_eV": 3.993, "highest_filled_state_shares": {"O": 0.96, "Si": 0.0, "Hf": 0.04, "Ga": 0.0, "La": 0.0}, "lowest_empty_state_shares": {"O": 0.52, "Si": 0.02, "Hf": 0.22, "Ga": 0.21, "La": 0.03}, "threshold_shift_V": -0.65, "largest_force_left_eV_per_angstrom": 0.085, "dopants": {"Ga": {"effective_coordination_number": 4.33, "oxygen_bond_angstrom": 1.89, "share_of_its_oxygens_on_Si": 0.33, "share_of_its_oxygens_on_Hf": 0.75}, "La": {"effective_coordination_number": 4.34, "oxygen_bond_angstrom": 2.374, "share_of_its_oxygens_on_Si": 0.56, "share_of_its_oxygens_on_Hf": 0.67}}, "Si_O_Si_bridges": 41, "oxygens_on_one_Si": 14, "O_O_bonds": 0}, "structure_from_the_learned_potentials": {"cell_angstrom": [10.5, 10.5, 29.0], "elements": "O Si Si O O O Si O O O O Si O Si Si O Si Si O O O Si Si O O O O O O O O O Si O O O Si Si O O O Si O O O O Si O Si O Si O O O O Si O O Si Si O O Si Si O O Si O Si O O O Hf O O Hf O O Hf O O O Hf Hf Hf O O Hf O O Hf O O Hf O O O Hf O O O O O O Hf Hf O O O O O O O O O O O Hf Hf O O O O O O Hf Hf O O Hf O O Hf Hf Hf O O O O Hf O Hf Hf Hf Ga O Ga La O O O Ga O La O Ga O Ga Ga O O O O O", "tags": "11011110011110101111101110110111100101000000001100000110011111001001000012212211222112212211122211111112211121121222122111212212221122222111122111111111111111111111", "positions_angstrom": [[1.616, 2.484, 9.476], [1.652, 8.072, 9.489], [0.545, 3.571, 8.912], [3.505, 3.652, 11.136], [10.494, 4.429, 10.155], [10.49, 0.155, 15.211], [6.242, 9.761, 14.575], [4.433, 6.752, 5.325], [5.133, 9.379, 5.821], [9.393, 9.437, 10.647], [4.876, 5.506, 9.562], [9.458, 7.81, 10.735], [9.722, 4.606, 12.645], [8.955, 9.348, 6.962], [4.859, 8.762, 12.062], [5.259, 4.156, 5.381], [5.477, 7.016, 16.039], [0.677, 0.983, 13.982], [3.456, 9.403, 12.672], [5.905, 1.441, 10.249], [2.326, 4.878, 15.11], [8.358, 6.497, 8.215], [2.335, 10.153, 11.791], [8.513, 1.507, 10.064], [7.345, 2.63, 12.14], [4.256, 7.725, 7.763], [8.521, 6.834, 9.82], [9.365, 7.49, 12.325], [6.817, 6.023, 8.139], [6.089, 9.33, 12.994], [9.851, 1.931, 13.745], [5.605, 3.847, 17.736], [5.782, 10.462, 9.562], [9.848, 2.943, 7.938], [9.446, 10.3, 8.176], [4.722, 7.169, 12.156], [4.066, 5.213, 5.759], [2.425, 2.516, 10.905], [5.896, 3.523, 7.792], [5.955, 1.586, 5.866], [10.474, 4.151, 5.648], [6.244, 3.152, 6.246], [1.408, 8.662, 7.999], [2.59, 8.597, 5.758], [10.284, 9.016, 6.036], [8.441, 7.936, 7.536], [7.191, 2.39, 10.572], [1.175, 2.882, 11.95], [6.064, 0.06, 6.48], [7.864, 3.404, 6.059], [1.165, 8.214, 6.466], [2.559, 4.74, 5.312], [1.379, 4.453, 7.815], [7.236, 9.781, 9.465], [2.956, 1.055, 11.286], [1.242, 4.994, 6.263], [0.971, 6.608, 6.294], [2.66, 6.796, 9.485], [0.523, 4.318, 11.678], [8.69, 10.454, 9.6], [4.956, 9.44, 10.534], [7.032, 3.905, 9.947], [9.262, 3.897, 6.723], [3.867, 6.323, 8.552], [2.004, 9.29, 10.477], [5.434, 0.229, 7.979], [4.122, 8.143, 6.164], [0.379, 7.362, 10.137], [6.134, 4.733, 8.853], [9.126, 5.378, 7.365], [7.634, 10.082, 6.322], [3.843, 5.244, 7.358], [5.348, 10.115, 19.629], [5.499, 7.739, 21.872], [5.498, 10.462, 21.678], [0.256, 2.421, 18.368], [8.999, 7.738, 21.87], [7.251, 5.252, 23.633], [8.888, 1.617, 15.781], [8.904, 3.398, 18.194], [9.001, 10.462, 21.679], [0.248, 2.812, 23.683], [8.999, 3.959, 23.26], [8.927, 4.856, 19.628], [7.165, 2.338, 18.495], [3.748, 5.253, 23.633], [8.997, 2.488, 21.87], [2.025, 6.711, 16.001], [3.748, 8.061, 23.685], [7.248, 2.811, 23.688], [10.498, 7.559, 18.342], [0.16, 1.174, 20.035], [0.89, 8.284, 16.684], [9.0, 9.208, 23.262], [0.249, 8.06, 23.685], [0.25, 0.003, 23.636], [9.09, 0.948, 17.818], [2.057, 5.07, 19.538], [7.458, 1.05, 20.033], [6.335, 8.311, 15.437], [3.819, 3.842, 19.668], [8.969, 6.181, 18.166], [0.114, 9.249, 19.439], [0.248, 5.253, 23.633], [2.0, 3.958, 23.26], [6.035, 3.635, 15.648], [3.769, 6.299, 19.995], [0.33, 6.431, 20.064], [7.249, 0.001, 23.635], [3.624, 1.116, 20.103], [7.014, 9.112, 19.294], [9.001, 5.212, 21.676], [5.407, 1.13, 18.331], [2.0, 10.461, 21.678], [5.5, 5.213, 21.677], [5.5, 2.488, 21.873], [7.012, 2.027, 16.493], [5.5, 3.959, 23.26], [7.248, 6.624, 22.16], [7.174, 6.39, 19.99], [2.072, 1.774, 14.412], [3.635, 9.178, 19.246], [2.0, 2.487, 21.87], [4.909, 3.095, 14.069], [3.749, 2.812, 23.686], [3.749, 1.372, 22.161], [3.711, 2.324, 18.361], [7.25, 8.06, 23.687], [1.998, 5.212, 21.677], [1.999, 9.208, 23.261], [0.308, 3.911, 19.769], [5.792, 5.614, 15.244], [0.248, 6.623, 22.159], [5.5, 9.209, 23.262], [0.248, 1.372, 22.16], [1.998, 7.739, 21.869], [3.749, 0.002, 23.636], [3.895, 7.321, 15.857], [2.003, 3.604, 17.904], [1.998, 10.249, 19.6], [5.925, 6.773, 17.622], [7.248, 1.373, 22.162], [3.748, 6.624, 22.159], [5.448, 5.192, 19.472], [3.96, 1.594, 14.683], [7.708, 10.456, 14.864], [1.93, 3.281, 15.924], [9.388, 8.651, 15.321], [0.164, 2.662, 16.27], [1.053, 10.461, 12.76], [4.953, 0.135, 14.972], [7.457, 7.542, 18.439], [7.061, 3.87, 19.857], [3.94, 5.12, 12.774], [1.461, 5.559, 12.175], [0.023, 6.338, 13.081], [7.971, 3.453, 14.864], [8.626, 3.22, 13.198], [9.083, 0.003, 19.629], [1.984, 1.081, 18.127], [1.637, 6.194, 17.872], [8.797, 8.447, 17.439], [3.707, 2.508, 16.285], [0.398, 6.867, 14.702]]}, "structure_after_r2SCAN": {"cell_angstrom": [10.5, 10.5, 29.0], "elements": "O Si Si O O O Si O O O O Si O Si Si O Si Si O O O Si Si O O O O O O O O O Si O O O Si Si O O O Si O O O O Si O Si O Si O O O O Si O O Si Si O O Si Si O O Si O Si O O O Hf O O Hf O O Hf O O O Hf Hf Hf O O Hf O O Hf O O Hf O O O Hf O O O O O O Hf Hf O O O O O O O O O O O Hf Hf O O O O O O Hf Hf O O Hf O O Hf Hf Hf O O O O Hf O Hf Hf Hf Ga O Ga La O O O Ga O La O Ga O Ga Ga O O O O O", "tags": "11011110011110101111101110110111100101000000001100000110011111001001000012212211222112212211122211111112211121121222122111212212221122222111122111111111111111111111", "positions_angstrom": [[1.622, 2.501, 9.486], [1.645, 8.089, 9.495], [0.545, 3.571, 8.912], [3.484, 3.692, 11.172], [10.471, 4.434, 10.142], [10.345, 0.169, 15.164], [6.108, 9.826, 14.56], [4.433, 6.752, 5.325], [5.133, 9.379, 5.821], [9.382, 9.46, 10.651], [4.874, 5.504, 9.555], [9.434, 7.833, 10.732], [9.671, 4.63, 12.629], [8.955, 9.348, 6.962], [4.805, 8.795, 12.042], [5.259, 4.156, 5.381], [5.323, 7.082, 15.995], [0.563, 1.004, 13.958], [3.388, 9.402, 12.647], [5.892, 1.454, 10.227], [2.169, 4.937, 15.146], [8.358, 6.497, 8.215], [2.284, 10.188, 11.781], [8.501, 1.523, 10.052], [7.299, 2.633, 12.132], [4.256, 7.725, 7.763], [8.528, 6.841, 9.811], [9.29, 7.506, 12.313], [6.817, 6.023, 8.139], [6.008, 9.405, 12.976], [9.751, 1.963, 13.709], [5.466, 3.941, 17.709], [5.77, 10.469, 9.56], [9.848, 2.943, 7.938], [9.446, 10.3, 8.176], [4.697, 7.203, 12.141], [4.066, 5.213, 5.759], [2.413, 2.554, 10.926], [5.896, 3.523, 7.792], [5.955, 1.586, 5.866], [10.474, 4.151, 5.648], [6.244, 3.152, 6.246], [1.408, 8.662, 7.999], [2.59, 8.597, 5.758], [10.284, 9.016, 6.036], [8.441, 7.936, 7.536], [7.177, 2.396, 10.562], [1.145, 2.909, 11.951], [6.064, 0.06, 6.48], [7.864, 3.404, 6.059], [1.165, 8.214, 6.466], [2.559, 4.74, 5.312], [1.379, 4.453, 7.815], [7.227, 9.792, 9.47], [2.933, 1.092, 11.317], [1.242, 4.994, 6.263], [0.971, 6.608, 6.294], [2.653, 6.809, 9.478], [0.478, 4.334, 11.672], [8.68, 10.467, 9.597], [4.924, 9.459, 10.516], [7.047, 3.912, 9.934], [9.262, 3.897, 6.723], [3.867, 6.323, 8.552], [1.986, 9.34, 10.446], [5.434, 0.229, 7.979], [4.122, 8.143, 6.164], [0.38, 7.392, 10.179], [6.134, 4.733, 8.853], [9.126, 5.378, 7.365], [7.634, 10.082, 6.322], [3.843, 5.244, 7.358], [5.139, 10.201, 19.612], [5.285, 7.823, 21.861], [5.284, 10.546, 21.668], [0.062, 2.508, 18.361], [8.785, 7.822, 21.86], [7.037, 5.336, 23.622], [8.739, 1.652, 15.768], [8.715, 3.48, 18.187], [8.787, 10.546, 21.668], [0.034, 2.896, 23.672], [8.785, 4.044, 23.249], [8.74, 4.937, 19.618], [6.967, 2.431, 18.484], [3.534, 5.337, 23.623], [8.783, 2.572, 21.86], [1.867, 6.779, 16.004], [3.534, 8.145, 23.674], [7.034, 2.895, 23.678], [10.3, 7.638, 18.324], [-0.044, 1.263, 20.024], [0.697, 8.34, 16.665], [8.786, 9.293, 23.251], [0.035, 8.145, 23.674], [0.036, 0.087, 23.625], [8.933, 1.02, 17.798], [1.862, 5.153, 19.53], [7.265, 1.13, 20.01], [6.187, 8.369, 15.399], [3.637, 3.924, 19.64], [8.774, 6.255, 18.149], [-0.083, 9.329, 19.421], [0.034, 5.337, 23.623], [1.786, 4.043, 23.249], [5.92, 3.71, 15.648], [3.57, 6.378, 19.978], [0.116, 6.51, 20.046], [7.035, 0.086, 23.625], [3.413, 1.196, 20.091], [6.775, 9.18, 19.26], [8.787, 5.296, 21.665], [5.211, 1.224, 18.323], [1.786, 10.545, 21.668], [5.286, 5.297, 21.666], [5.286, 2.572, 21.862], [6.86, 2.09, 16.473], [5.286, 4.043, 23.249], [7.034, 6.708, 22.149], [6.968, 6.483, 19.973], [1.942, 1.801, 14.418], [3.426, 9.269, 19.23], [1.786, 2.571, 21.86], [4.792, 3.14, 14.085], [3.535, 2.896, 23.675], [3.535, 1.456, 22.151], [3.506, 2.393, 18.36], [7.036, 8.145, 23.676], [1.784, 5.296, 21.666], [1.785, 9.292, 23.25], [0.116, 3.989, 19.762], [5.66, 5.691, 15.187], [0.034, 6.707, 22.148], [5.286, 9.293, 23.251], [0.034, 1.457, 22.15], [1.784, 7.823, 21.858], [3.535, 0.087, 23.626], [3.74, 7.373, 15.807], [1.809, 3.682, 17.896], [1.799, 10.334, 19.59], [5.752, 6.849, 17.573], [7.034, 1.457, 22.151], [3.534, 6.708, 22.148], [5.259, 5.268, 19.467], [3.826, 1.65, 14.702], [7.571, 10.513, 14.866], [1.763, 3.331, 15.928], [9.224, 8.667, 15.274], [0.001, 2.715, 16.253], [0.986, 10.497, 12.731], [4.808, 0.179, 14.961], [7.267, 7.621, 18.413], [6.87, 3.951, 19.858], [3.873, 5.183, 12.825], [1.408, 5.581, 12.172], [-0.038, 6.362, 13.052], [7.86, 3.526, 14.85], [8.547, 3.273, 13.202], [8.898, 0.097, 19.615], [1.785, 1.16, 18.113], [1.449, 6.268, 17.864], [8.61, 8.532, 17.416], [3.546, 2.573, 16.289], [0.308, 6.942, 14.657]]}, "run_times": ["melt and quench of 2 cells with the learned potential PET-MAD, 64 runs (164 atoms): 2,254 to 5,695 s each on 4 vCPUs (AMD EPYC, Intel Xeon).", "r²SCAN relaxation, 128 runs (164 atoms): 129 to 1,368 s each on 16 vCPUs (AMD EPYC, Intel Xeon).", "HSE06 single point, 4 runs (164 atoms): 398 to 776 s each on 16 vCPUs (AMD EPYC)."]}